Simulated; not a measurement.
{"material": "amorphous SiO₂/largely crystalline HfO₂ with an oxide layer of W", "family": "dipole layers between amorphous silica and largely crystalline hafnia", "design": {"dopant": "W", "codopant": null, "share": 50}, "added_cations_1e14_per_cm2": {"W": 7.26}, "method": "Learned potentials made this structure. NEP89 quenched the two films, and PET-MAD relaxed them, and then, with every mass set to 25 u, melted the middle of the stack at 5000 K, held it at 3200 K for 4.5 ps, cooled it to 1400 K in 9 ps and then to 100 K, and relaxed it. r²SCAN at 500 eV (PAW, Γ point, dipole correction) then relaxed it for up to 12 steps, towards 0.12 eV/Å. Atoms tagged 0 stayed where the potentials put them, and those tagged 2 moved as one body. The undoped stacks' and crystalline oxides' values were calculated beforehand in the DFT code, with the same PAW files. A threshold shift is the vacuum step of a blank, which is the same stack with a layer of HfO₂, less this stack's.", "check_against_measurements": "This method missed its check: for six elements, differences between mean shifts were 0.32 V off, where 0.25 was allowed and predicting no change gives 0.44. That supports a large change's direction, and not its size. The other quantities are unchecked. No measured shift was compared for W.", "limits": "There is no silicon channel, gate metal or fixed charge, and the layer was put at the interface by hand. The potentials have no explicit long-range electrostatics. PET-MAD's energies favour large dipoles more than r²SCAN's do, so it probably exaggerates differences between layers. The slab's free faces can set its gap. The melt's height is fixed by an assumed volume for each oxide, which the added thickness mostly repeats.", "note": "This is one small glass. Its step scatters from glass to glass by 0.6 to 1.2 V, depending on the layer, so only the mean of many is a prediction. A state's shares are as the DFT code divides it among the atoms, and another division would give other shares.", "zero_of_the_shifts": "The blank only adds HfO₂ to HfO₂, which should shift nothing, yet its vacuum step lies 0.26 ± 0.05 V from that of the stack with no layer, for an unknown cause. So the zero of these shifts is unsure by about that much, and those from the blank were mostly more negative than the measured ones. This layer's mean shift is negative from the blank and positive from the stack with no layer, so the calculation doesn't show which way it moves a threshold.", "threshold_shift_of_all_cells_V": {"mean": -0.239, "standard_error": 0.08, "cells": 127, "mean_from_the_stack_with_no_layer": 0.022}, "r2SCAN": {"vacuum_step_hafnia_less_silica_eV": -2.099, "slab_gap_eV": 2.898, "highest_filled_state_shares": {"O": 0.96, "Si": 0.0, "Hf": 0.02, "W": 0.02}, "lowest_empty_state_shares": {"O": 0.38, "Si": 0.0, "Hf": 0.04, "W": 0.57}, "threshold_shift_V": 0.54, "largest_force_left_eV_per_angstrom": 0.077, "dopants": {"W": {"effective_coordination_number": 4.63, "oxygen_bond_angstrom": 1.841, "share_of_its_oxygens_on_Si": 0.06, "share_of_its_oxygens_on_Hf": 0.58}}, "Si_O_Si_bridges": 47, "oxygens_on_one_Si": 2, "O_O_bonds": 0}, "structure_from_the_learned_potentials": {"cell_angstrom": [10.5, 10.5, 31.0], "elements": "O O Si O O O O Si Si O O Si O O O Si O O Si Si Si O O Si O O O Si O O Si Si O O O O O Si Si O O O Si Si O O Si O O Si O O O O O O O O O Si O Si Si O O O O Si Si O O Si O Hf O Hf O Hf Hf O O Hf Hf O O O O Hf O O O O O O O Hf O Hf O Hf O Hf O O Hf O O Hf O O O Hf O Hf O O O O O Hf O O O Hf O O O O Hf Hf O Hf Hf Hf O O O Hf O O O O O Hf O W O O O W O W W O O O O O O O W O O O O O O O O O W W W O O O", "tags": "01110100010100111001001000001100110001001010111011101010000110101111011111221112112122221122211211111212211122222222111112111212122112122221122211111111111111111111111111111111", "positions_angstrom": [[2.293, 9.936, 7.3], [7.715, 0.591, 10.238], [5.29, 7.469, 12.136], [2.905, 5.214, 11.087], [10.026, 10.475, 7.505], [9.564, 6.582, 12.385], [7.614, 9.796, 6.196], [3.198, 8.731, 6.706], [0.568, 2.601, 8.773], [4.092, 1.035, 12.661], [9.346, 1.275, 5.408], [3.949, 10.286, 11.656], [1.461, 1.271, 8.781], [9.196, 4.045, 5.54], [5.904, 2.862, 12.279], [6.488, 5.978, 9.859], [6.835, 7.464, 12.697], [6.15, 9.936, 8.352], [1.002, 10.329, 8.2], [7.107, 3.722, 11.677], [3.392, 6.002, 7.582], [3.493, 7.612, 7.859], [7.524, 4.974, 12.61], [0.441, 7.893, 5.906], [5.853, 1.203, 6.39], [0.282, 7.858, 7.547], [1.754, 5.787, 7.648], [6.083, 5.442, 6.848], [7.875, 6.58, 10.465], [4.929, 0.207, 10.42], [0.398, 6.431, 8.357], [9.341, 2.633, 6.329], [6.555, 4.397, 10.279], [3.768, 2.895, 10.697], [2.081, 8.043, 5.634], [0.166, 2.857, 7.231], [4.703, 9.292, 6.224], [3.046, 4.129, 9.903], [6.062, 10.117, 6.736], [10.09, 9.16, 5.324], [3.649, 3.398, 13.395], [6.029, 2.026, 8.851], [2.787, 5.998, 12.499], [9.2, 10.286, 6.1], [0.81, 9.462, 9.522], [1.539, 3.721, 9.431], [0.766, 10.017, 11.04], [9.614, 5.577, 7.762], [10.265, 0.782, 11.3], [4.334, 2.56, 12.208], [9.65, 2.452, 9.51], [6.267, 6.156, 8.29], [4.265, 6.506, 12.952], [4.55, 5.86, 6.381], [2.338, 10.179, 11.432], [10.116, 6.56, 5.394], [7.469, 5.895, 6.074], [5.995, 3.833, 6.851], [8.076, 2.392, 7.309], [6.226, 0.555, 9.529], [4.605, 8.921, 12.201], [9.087, 5.544, 6.185], [8.974, 1.567, 10.678], [3.85, 4.76, 8.552], [10.451, 8.819, 11.731], [1.709, 7.129, 12.17], [5.329, 6.836, 10.625], [0.254, 7.257, 11.505], [6.465, 2.39, 7.333], [8.357, 2.703, 11.642], [0.339, 6.652, 9.959], [7.988, 6.444, 12.102], [6.322, 4.61, 22.042], [8.289, 0.825, 21.626], [4.661, 0.558, 23.666], [8.153, 1.82, 25.245], [2.965, 9.043, 18.053], [1.275, 5.997, 21.562], [4.59, 0.567, 21.498], [6.399, 2.971, 25.674], [5.265, 9.555, 16.636], [2.757, 8.656, 20.046], [9.899, 4.406, 24.143], [9.874, 1.941, 21.596], [4.66, 5.808, 23.661], [9.906, 0.529, 25.619], [1.15, 0.563, 23.662], [4.655, 7.067, 25.242], [8.172, 10.088, 20.038], [6.055, 3.447, 18.321], [9.909, 8.221, 25.672], [8.156, 8.536, 23.859], [4.658, 8.535, 23.854], [6.421, 10.001, 21.997], [8.876, 9.747, 15.784], [4.654, 1.82, 25.245], [9.93, 9.869, 21.986], [2.898, 3.358, 20.306], [6.328, 7.229, 21.726], [7.112, 10.158, 16.705], [4.39, 1.464, 16.957], [1.151, 1.821, 25.244], [7.327, 8.591, 18.073], [1.15, 3.287, 23.853], [1.152, 7.071, 25.239], [8.639, 7.148, 16.315], [10.214, 9.169, 18.077], [1.225, 2.425, 17.736], [6.41, 0.53, 25.617], [4.653, 3.282, 23.85], [2.903, 5.778, 25.604], [9.906, 9.658, 24.146], [8.149, 5.813, 23.662], [2.902, 4.401, 24.14], [8.151, 3.286, 23.855], [1.145, 5.811, 23.659], [4.767, 9.466, 20.104], [1.482, 4.98, 19.887], [1.326, 2.168, 19.746], [6.677, 8.626, 20.232], [2.959, 9.883, 21.928], [2.903, 8.218, 25.67], [2.888, 4.657, 22.027], [4.712, 6.044, 21.643], [9.913, 5.174, 21.965], [6.404, 5.778, 25.618], [0.882, 7.615, 20.495], [6.403, 8.22, 25.676], [9.965, 8.972, 20.059], [6.409, 9.653, 24.148], [8.161, 0.563, 23.664], [1.116, 0.938, 21.509], [8.056, 5.804, 21.498], [6.402, 4.405, 24.145], [2.863, 1.922, 21.819], [9.901, 2.972, 25.672], [2.903, 0.529, 25.613], [8.155, 7.068, 25.246], [2.902, 2.97, 25.67], [3.132, 7.207, 21.52], [1.244, 10.067, 20.036], [1.156, 8.538, 23.848], [9.9, 5.779, 25.614], [2.906, 9.654, 24.145], [3.057, 6.737, 18.899], [5.943, 2.374, 16.546], [4.799, 3.712, 15.706], [2.2, 5.284, 13.836], [1.982, 3.001, 15.655], [3.473, 10.192, 16.746], [7.483, 3.451, 16.123], [1.934, 5.655, 18.029], [6.156, 3.476, 20.092], [8.59, 7.484, 20.502], [8.287, 5.223, 17.81], [2.816, 5.485, 16.355], [7.786, 4.307, 20.12], [6.95, 1.249, 17.783], [0.729, 6.851, 17.532], [2.765, 3.726, 18.22], [9.216, 3.967, 16.618], [0.679, 8.307, 15.252], [9.8, 2.257, 16.941], [6.29, 6.706, 19.245], [4.593, 2.112, 20.086], [4.666, 4.643, 20.162], [3.022, 9.695, 15.187], [6.74, 2.039, 21.15], [6.441, 1.166, 15.331], [0.354, 4.374, 17.617], [7.171, 6.68, 17.621], [3.108, 4.157, 15.049], [9.952, 8.412, 16.423], [5.957, 6.352, 16.491], [1.958, 0.743, 17.143], [9.767, 4.541, 15.121]]}, "structure_after_r2SCAN": {"cell_angstrom": [10.5, 10.5, 31.0], "elements": "O O Si O O O O Si Si O O Si O O O Si O O Si Si Si O O Si O O O Si O O Si Si O O O O O Si Si O O O Si Si O O Si O O Si O O O O O O O O O Si O Si Si O O O O Si Si O O Si O Hf O Hf O Hf Hf O O Hf Hf O O O O Hf O O O O O O O Hf O Hf O Hf O Hf O O Hf O O Hf O O O Hf O Hf O O O O O Hf O O O Hf O O O O Hf Hf O Hf Hf Hf O O O Hf O O O O O Hf O W O O O W O W W O O O O O O O W O O O O O O O O O W W W O O O", "tags": "01110100010100111001001000001100110001001010111011101010000110101111011111221112112122221122211211111212211122222222111112111212122112122221122211111111111111111111111111111111", "positions_angstrom": [[2.293, 9.936, 7.3], [7.717, 0.58, 10.224], [5.283, 7.457, 12.137], [2.913, 5.207, 11.063], [10.026, 10.475, 7.505], [9.568, 6.589, 12.38], [7.614, 9.796, 6.196], [3.198, 8.731, 6.706], [0.568, 2.601, 8.773], [4.122, 1.019, 12.643], [9.346, 1.275, 5.408], [3.949, 10.27, 11.645], [1.461, 1.271, 8.781], [9.196, 4.045, 5.54], [5.83, 2.957, 12.333], [6.484, 5.983, 9.86], [6.827, 7.457, 12.709], [6.15, 9.936, 8.352], [1.002, 10.329, 8.2], [7.071, 3.735, 11.687], [3.392, 6.002, 7.582], [3.493, 7.612, 7.859], [7.532, 4.98, 12.604], [0.441, 7.893, 5.906], [5.853, 1.203, 6.39], [0.282, 7.858, 7.547], [1.754, 5.787, 7.648], [6.083, 5.442, 6.848], [7.868, 6.587, 10.466], [4.935, 0.191, 10.415], [0.398, 6.431, 8.357], [9.341, 2.633, 6.329], [6.539, 4.403, 10.282], [3.765, 2.866, 10.647], [2.081, 8.043, 5.634], [0.166, 2.857, 7.231], [4.703, 9.292, 6.224], [3.044, 4.119, 9.884], [6.062, 10.117, 6.736], [10.09, 9.16, 5.324], [3.45, 3.334, 13.291], [6.029, 2.026, 8.851], [2.773, 6.012, 12.454], [9.2, 10.286, 6.1], [0.815, 9.464, 9.524], [1.532, 3.724, 9.427], [0.761, 10.025, 11.04], [9.614, 5.577, 7.762], [10.252, 0.785, 11.298], [4.289, 2.549, 12.17], [9.653, 2.463, 9.524], [6.267, 6.156, 8.29], [4.252, 6.484, 12.94], [4.55, 5.86, 6.381], [2.338, 10.185, 11.423], [10.116, 6.56, 5.394], [7.469, 5.895, 6.074], [5.995, 3.833, 6.851], [8.076, 2.392, 7.309], [6.226, 0.553, 9.525], [4.601, 8.911, 12.211], [9.087, 5.544, 6.185], [8.959, 1.569, 10.676], [3.85, 4.76, 8.552], [10.437, 8.83, 11.727], [1.73, 7.167, 12.106], [5.327, 6.847, 10.621], [0.249, 7.271, 11.492], [6.465, 2.39, 7.333], [8.29, 2.68, 11.638], [0.321, 6.65, 9.956], [7.992, 6.45, 12.099], [6.061, 4.49, 21.879], [8.047, 0.659, 21.445], [4.396, 0.449, 23.496], [7.888, 1.711, 25.075], [2.711, 8.866, 17.822], [1.015, 5.859, 21.384], [4.296, 0.402, 21.339], [6.134, 2.862, 25.504], [4.944, 9.343, 16.228], [2.484, 8.493, 19.827], [9.634, 4.296, 23.973], [9.628, 1.778, 21.415], [4.395, 5.699, 23.491], [9.641, 0.42, 25.449], [0.885, 0.454, 23.492], [4.39, 6.958, 25.072], [7.91, 9.93, 19.848], [5.844, 3.174, 18.158], [9.644, 8.112, 25.502], [7.891, 8.427, 23.689], [4.393, 8.426, 23.684], [6.147, 9.899, 21.812], [8.633, 9.591, 15.49], [4.389, 1.711, 25.075], [9.671, 9.709, 21.801], [2.643, 3.201, 20.145], [6.049, 7.102, 21.49], [6.796, 9.932, 16.316], [4.134, 1.24, 16.7], [0.886, 1.712, 25.074], [7.009, 8.479, 17.814], [0.885, 3.178, 23.682], [0.887, 6.962, 25.069], [8.328, 7.017, 16.086], [9.924, 9.012, 17.859], [0.984, 2.263, 17.56], [6.145, 0.421, 25.447], [4.388, 3.173, 23.68], [2.638, 5.669, 25.434], [9.641, 9.548, 23.976], [7.884, 5.704, 23.492], [2.637, 4.292, 23.97], [7.886, 3.177, 23.684], [0.88, 5.702, 23.489], [4.473, 9.325, 19.924], [1.198, 4.799, 19.74], [1.097, 1.979, 19.564], [6.397, 8.501, 19.983], [2.667, 9.744, 21.766], [2.638, 8.109, 25.5], [2.641, 4.524, 21.857], [4.438, 5.906, 21.462], [9.64, 5.071, 21.8], [6.139, 5.669, 25.448], [0.59, 7.45, 20.306], [6.138, 8.111, 25.506], [9.695, 8.82, 19.835], [6.144, 9.544, 23.978], [7.896, 0.454, 23.494], [0.858, 0.769, 21.32], [7.791, 5.707, 21.323], [6.137, 4.296, 23.975], [2.578, 1.776, 21.664], [9.636, 2.863, 25.502], [2.638, 0.42, 25.442], [7.89, 6.959, 25.076], [2.637, 2.86, 25.5], [2.859, 7.074, 21.348], [0.983, 9.893, 19.831], [0.89, 8.428, 23.678], [9.635, 5.67, 25.444], [2.641, 9.544, 23.975], [2.77, 6.584, 18.774], [5.695, 2.152, 16.328], [4.568, 3.575, 15.616], [2.107, 5.291, 13.752], [1.731, 2.923, 15.479], [3.168, 9.989, 16.469], [7.249, 3.214, 15.945], [1.637, 5.51, 17.892], [5.929, 3.358, 19.908], [8.299, 7.343, 20.258], [7.986, 5.077, 17.568], [2.583, 5.372, 16.272], [7.502, 4.289, 19.904], [6.66, 0.95, 17.494], [0.44, 6.697, 17.384], [2.508, 3.567, 18.077], [8.96, 3.781, 16.444], [0.398, 8.052, 15.06], [9.558, 2.079, 16.792], [5.963, 6.614, 18.986], [4.367, 1.98, 20.002], [4.425, 4.507, 19.965], [2.626, 9.502, 14.939], [6.618, 1.962, 20.909], [6.156, 1.019, 15.031], [0.088, 4.218, 17.459], [6.87, 6.537, 17.388], [2.904, 4.071, 14.939], [9.659, 8.262, 16.198], [5.673, 6.203, 16.243], [1.708, 0.594, 16.917], [9.513, 4.342, 14.947]]}, "run_times": ["melt and quench of 2 cells with the learned potential PET-MAD, 64 runs (176 atoms): 2,266 to 5,828 s each on 4 vCPUs (AMD EPYC, Intel Xeon).", "r²SCAN relaxation, 126 runs (176 atoms): 113 to 816 s each on 16 vCPUs (AMD EPYC, Intel Xeon).", "HSE06 single point, 4 runs (176 atoms): 574 to 992 s each on 16 vCPUs (AMD EPYC, Intel Xeon).", "r²SCAN relaxation (176 atoms): 554 s on 16 vCPUs (AMD EPYC)."]}